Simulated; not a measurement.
{"formula": "HoAuSn", "space_group": "P6_3mc", "property": "band gap", "method": {"name": "HSE06, without phonons or spin–orbit coupling", "program": "our DFT code", "known_error": "In our tests HSE06 closed several narrow gaps, of up to 0.3 eV, and an optical one of 0.75 eV. A zero can also be false where the real crystal has a lower symmetry."}, "notes": ["The remaining notes are on the crystal's structure and ground state.", "A real form can lie above another if it is made at high pressure or temperature. DFT can also misrank two forms, as r²SCAN puts rutile above anatase, and hcp Co above bcc.", "Ho is calculated as trivalent, with its 4f electrons held in the core, so their moment and levels are left out. Its PAW file is pslibrary's, regenerated with an added f projector that was set by agreement with VASP.", "The ground state's values with spin–orbit coupling are our DFT code's without it, plus the changes that VASP finds in r²SCAN, since our DFT code can't add it with our PAW files that hold 4f electrons in the core."], "values": {"band_gap_eV": 0.0}, "structure": {"cell": {"a": 4.649, "c": 7.432}, "sites": [["Ho", "2a", 0, 0, 0], ["Au", "2b", "1/3", "2/3", 0.1664], ["Sn", "2b", "1/3", "2/3", 0.7733]], "relaxed_in": "r²SCAN", "starting_structure": "a calculated one from the Materials Project"}, "ground_state": {"method": "r²SCAN", "program": "our DFT code", "energy_above_hull_meV_per_atom": 64, "band_gap_eV": 0.0, "band_gap_with_spin_orbit_eV": 0.0, "magnetic_order_without_4f_moments": "none"}, "notes_on_the_results": {"notes": ["The remaining notes are on the crystal's structure and ground state.", "The crystal lies 64 meV per atom above another structure of this formula, a measured one (COD 1510180) in space group F-43m."]}, "run_times": {"this_property": ["Our DFT code, HSE06 single point with band energies (6 atoms, 144 k-points, bands at 1 k-point): 42 s on 16 vCPUs (AMD EPYC)."]}}